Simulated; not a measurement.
{"formula": "C2H2Cs2N10", "space_group": "P2_12_12_1", "property": "effective masses", "method": {"name": "r²SCAN+rVV10 without spin–orbit coupling or phonons, as the bare bands' conductivity masses, averaged over each edge's carriers at 300 K", "program": "The DFT code and BoltzTraP2 26.3.1"}, "notes": ["A carrier's mass is the harmonic mean over directions.", "The distance to the next band is the least at one k-point, among the states within 0.1 eV of the edge.", "A density-of-states mass gives the effective density of states at 300 K, and can lie under the conductivity mass where a band isn't parabolic.", "Coordinates of k are in the reciprocal axes of the conventional cell.", "The remaining notes are on the crystal's structure and ground state.", "The gap in r²SCAN+rVV10 is typically 20 to 30% too narrow, by our tests."], "caution": "Some of these results are doubtful; see the notes after them.", "structure": {"cell": {"a": 5.99, "b": 8.557, "c": 17.68}, "sites": [["Cs", "4a", 0.093, 0.0759, 0.4633], ["Cs", "4a", 0.1029, 0.7235, 0.6648], ["C", "4a", 0.0626, 0.5692, 0.3883], ["C", "4a", 0.2258, 0.8073, 0.1792], ["N", "4a", 0.0072, 0.5275, 0.315], ["N", "4a", 0.0169, 0.3604, 0.6635], ["N", "4a", 0.0195, 0.8673, 0.1985], ["N", "4a", 0.0519, 0.4739, 0.448], ["N", "4a", 0.0645, 0.7226, 0.8513], ["N", "4a", 0.0945, 0.1112, 0.658], ["N", "4a", 0.1058, 0.5678, 0.5069], ["N", "4a", 0.1186, 0.7157, 0.4073], ["N", "4a", 0.1456, 0.7089, 0.4829], ["N", "4a", 0.2334, 0.3469, 0.6832], ["H", "4a", 0.1136, 0.3051, 0.3222], ["H", "4a", 0.1023, 0.5766, 0.2732]], "relaxed_in": "r²SCAN+rVV10", "starting_structure": "a measured one from the Crystallography Open Database"}, "values": {"electron_mass_mₑ": 6.5, "electron_masses_by_direction_mₑ": {"along c": 4.3, "along a": 7.1, "along b": 11}, "electron_density_of_states_mass_mₑ": 5.4, "effective_density_of_conduction_states_at_300_K_per_cm3": 3.2e+20, "conduction_bottom_at": "Γ", "distance_to_the_next_conduction_band_eV": 0.0, "hole_mass_mₑ": 29, "hole_masses_by_direction_mₑ": {"along c": 22, "along a": 31, "along b": 38}, "hole_density_of_states_mass_mₑ": 16, "effective_density_of_valence_states_at_300_K_per_cm3": 1.6e+21, "valence_top_at": "near k = (0.24, 0, 0)", "distance_to_the_next_valence_band_eV": 0.0}, "ground_state": {"method": "r²SCAN+rVV10", "program": "dft", "energy_above_hull_meV_per_atom": 172, "magnetic_order": "none"}, "notes_on_the_results": {"notes": ["A check of the slopes at some points suggests that the interpolation makes the holes about 9% too heavy."], "on_the_method": {"known_error": "We have no test on bands as narrow as its electrons' and holes', whose masses depend strongly on the functional, and whose real carriers often hop as small polarons."}}, "run_times": {"this_property": ["r²SCAN+rVV10 single point with band energies, 7 runs (64 atoms, 12 k-points): from 13 s (bands at 1 k-point) to 3.7 min (bands at 320 k-points) on 16 vCPUs (AMD EPYC), summing to 12 min.", "BoltzTraP2, band interpolation and Boltzmann transport (64 atoms, 16 bands, 281 irreducible k-points): 7 s on 4 vCPUs (AMD EPYC).", "Together these used 3.2 vCPU-hours."]}}